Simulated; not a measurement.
{"material": "amorphous Zr₅₁Al₃₇La₁₂ oxide", "nominal_atomic_percent": {"Al": 13.43, "La": 4.36, "O": 63.7, "Zr": 18.51}, "how_its_cells_were_made": "The learned potential PET-MAD-S 1.6 cooled 6 melts of about 101 atoms (starting temperature 3700 to 4300 K) at 82 to 94 K/ps, with its pressure corrected to DFT's, to 45% of their starting temperature, and then to 300 K in a few ps. VASP, in r²SCAN+rVV10 without spin, then relaxed each glass's atoms and volume at 0 K. Springs kept the hot anions from pairing. So fast a quench leaves more disorder than a real glass has, and the composition may really crystallise or unmix.", "cell": "Number 1 of 6. One cell's values scatter about the glass's.", "atoms_in_the_cell": {"Al": 14, "La": 4, "O": 65, "Zr": 19}, "structure": {"method": "A learned potential's quench, last relaxed in r²SCAN+rVV10 by our DFT code.", "cubic_cell_side_angstrom": 10.949, "positions_angstrom": {"Al": [[2.78, 6.52, 0.8], [7.14, 5.76, 9.69], [9.85, 6.37, 10.07], [6.32, 2.53, 3.89], [7.68, 8.28, 0.47], [8.46, 10.12, 2.42], [3.03, 9.2, 4.58], [6.51, 5.68, 4.68], [5.38, 9.62, 6.58], [8.41, 10.85, 10.24], [1.04, 10.59, 6.71], [0.4, 9.09, 9.28], [9.22, 5.19, 4.28], [1.43, 2.46, 7.51]], "La": [[3.57, 1.42, 9.53], [5.0, 8.75, 9.62], [0.56, 3.81, 0.98], [3.63, 1.39, 5.14]], "O": [[0.24, 7.39, 9.63], [10.08, 4.05, 5.33], [5.72, 4.22, 4.05], [3.39, 7.96, 0.03], [10.14, 6.07, 1.09], [4.0, 5.76, 1.71], [8.99, 8.64, 1.61], [4.09, 10.6, 0.52], [6.46, 4.94, 0.26], [10.04, 10.23, 9.86], [8.79, 3.31, 0.42], [2.34, 7.85, 5.42], [3.47, 2.8, 3.24], [10.72, 8.96, 4.16], [7.99, 0.45, 6.31], [7.39, 9.44, 10.13], [8.26, 2.85, 7.17], [10.61, 6.38, 4.15], [6.17, 8.32, 1.32], [5.49, 2.52, 8.9], [4.65, 9.82, 4.98], [9.29, 0.21, 3.57], [5.72, 2.15, 5.69], [8.16, 6.68, 10.91], [10.49, 4.74, 9.61], [7.79, 5.85, 3.24], [0.43, 2.02, 4.5], [0.8, 5.82, 6.78], [3.56, 8.79, 2.93], [4.33, 8.46, 7.33], [5.34, 6.89, 4.02], [8.72, 6.39, 8.61], [9.36, 8.11, 6.4], [8.36, 0.33, 1.07], [1.61, 4.56, 3.0], [7.57, 4.13, 9.21], [10.65, 2.0, 10.11], [2.12, 1.64, 0.45], [7.87, 1.41, 9.48], [8.07, 2.41, 4.26], [4.78, 2.38, 0.4], [7.43, 9.44, 3.69], [3.04, 5.33, 5.11], [6.98, 2.92, 2.03], [8.08, 5.75, 5.59], [6.97, 8.88, 6.39], [2.0, 0.81, 7.6], [3.23, 6.12, 8.29], [6.22, 6.96, 8.85], [10.67, 2.5, 7.47], [1.94, 5.37, 10.79], [1.95, 10.46, 5.19], [9.58, 4.07, 2.76], [2.07, 3.4, 8.82], [5.41, 1.09, 3.23], [10.47, 0.05, 5.91], [2.47, 0.19, 2.82], [0.76, 9.08, 7.53], [5.32, 0.0, 7.73], [0.48, 9.85, 1.76], [1.64, 10.0, 10.23], [1.59, 7.47, 1.76], [10.82, 1.54, 1.93], [2.23, 3.06, 6.09], [5.78, 6.07, 6.35]], "Zr": [[8.68, 9.79, 5.42], [1.09, 4.21, 4.88], [1.51, 5.35, 8.82], [3.82, 4.8, 3.34], [0.32, 7.53, 5.89], [0.4, 0.53, 0.21], [3.95, 1.32, 1.87], [8.85, 2.15, 2.37], [6.61, 2.96, 10.72], [7.59, 7.01, 7.11], [3.85, 6.62, 6.52], [2.52, 9.42, 1.21], [5.58, 8.59, 3.17], [9.51, 2.03, 5.77], [6.61, 1.69, 7.42], [8.18, 5.08, 1.46], [9.33, 3.09, 9.0], [10.72, 7.69, 2.42], [0.49, 0.17, 3.64]]}}, "density": {"method": "The volume that VASP's r²SCAN+rVV10 gave after the learned potential's quench.", "known_error": "It was 4% from the measured density (root mean square) in 45 oxide glasses and dense films.", "g_per_cm3": 4.69}, "thermal_conductivity": {"method": "Calculated by the harmonic theory of Allen and Feldman, in r²SCAN+rVV10 without spin, by our plane-wave PAW DFT code. That relaxed the cell's atoms again at its volume, to 0.003 eV/Å, and found its force constants by perturbation theory, at 500 eV and Γ. They were interpolated to 4×4×4 wavevectors, with the long-ranged forces of the Born charges. A mode's diffusivity sums its couplings to the others by the heat flux, and we gave that sum's delta function a Gaussian's standard deviation of 1.2 meV, which is four spacings of the lower half of the modes. The modes have Bose–Einstein statistics, and the structure is frozen at every temperature. Anharmonicity, the long free paths of sound waves, any electrons' heat and a film's interfaces are left out.", "known_error": "It usually reads low, and it failed its check on films. For about 55 bulk oxide glasses at room temperature, it gave a median 0.8 of the measured value, and 0.65 to 1.1 for eight in ten. About a quarter of those were measured as diffusivities, which we multiplied by our own heat capacities. For 19 oxide and nitride films the median was 0.8 too, but that range was 0.5 to 1.6, and it predicted the changes between one laboratory's films no better than assuming none. In–Zn and In–Ga–Zn oxides read 0.45 to 0.75, and no oxide of Hf or Zr could be checked. Other temperatures are nearly unchecked, and the cold values can be much lower still, as Si₃N₄'s was at 100 K.", "at_300_k_w_per_m_k": 0.935, "along_x_y_and_z_at_300_k_w_per_m_k": [0.921, 0.941, 0.944], "by_temperature_w_per_m_k": {"100 K": 0.433, "150 K": 0.622, "200 K": 0.762, "250 K": 0.863, "300 K": 0.935, "400 K": 1.03, "500 K": 1.08, "600 K": 1.11}}, "dielectric_response": {"method": "Perturbation theory in r²SCAN+rVV10 by our DFT code, on a shifted 2×2×2 mesh, with the ions' part from the harmonic modes at Γ. One soft mode can dominate that part in a cell.", "known_error": "These weren't themselves checked against measurements. In 356 oxide cells both constants were a median 2% above those of a method in VASP, whose static constant erred by about 25% against measured oxides. That one was 1.6 to 1.8 times too high for five of nine films with much La or Zr, and only 0.4 to 0.6 of the four highest measured constants, those of Nb₂O₅, SrTa₂O₆, LaLuO₃ and a bismuth borate.", "electronic_dielectric_constant": 3.86, "static_dielectric_constant": 17.5, "mean_born_charges_e": {"Al": 2.87, "La": 4.19, "O": -2.29, "Zr": 4.84}}, "run_times": ["r²SCAN+rVV10 relaxation, perturbation theory with a field and Allen–Feldman sums in our DFT code (102 atoms): 508 s on 16 vCPUs (AMD EPYC)."]}